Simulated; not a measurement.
{"formula": "TiO2", "space_group": "Pbcn", "property": "point defect", "of": {"defect": "interstitial H"}, "method": {"name": "r²SCAN supercell at one k-point, searched from several starting structures in PBEsol, corrected for its size, and set against HSE06's band edges", "program": "VASP 6.6.1, with our DFT code for the band edges and the permittivity, and pydefect 0.10.1 for the correction", "known_error": "This sort of defect wasn't checked systematically, but donors' levels deeper than 0.1 eV were 0.4 eV from measured ones on average, and anion vacancies' 0.6 eV; formation energies were 0.5 eV off for Schottky and Frenkel pairs, nearly all in halides, and a like calculation of neutral oxygen vacancies was 0.8 eV off."}, "notes": ["Charges from +1 to −1 were calculated, in a supercell of 96 atoms whose images lie 10.6 Å apart. There, at one mean-value k-point, away from Γ, VASP relaxed eleven defect structures with PBEsol, and then, with r²SCAN, the best at each charge that the defect held. A relaxation stops, often at its first step in the second functional, once it is predicted to gain under 4 meV more in the first or 8 meV in the second, and that gain is counted. One that runs out of steps may have up to 50 meV left. The size correction (after Kumagai and Oba) uses a static permittivity of 31 to 88 by axis.", "Only the nearest neighbours are listed, so longer bonds may be left out. In such a compound of Ti, HSE06's gap may be too wide as well as too narrow, and the levels' depths err with it. The edges' error also passes into the formation energies of charged states, and of those with a shallow or localised carrier.", "The remaining notes are on the crystal's structure and ground state.", "A real form can lie above another if it is made at high pressure or temperature. DFT can also misrank two forms, as r²SCAN puts rutile above anatase, and hcp Co above bcc.", "In a wide-gap oxide of Ti, V, Nb, Ta, Mo or W, the gap in r²SCAN is typically 0 to 15% below the measured edge of absorption, by our tests."], "caution": "Some of these results are doubtful; see the notes after them.", "values": {"host_band_gap_eV": 4.19, "stable_charges": [1, 0], "further_charges_may_be_stable": true, "transition_levels": [{"charges": "+1/0", "above_valence_band_eV": 3.76, "below_conduction_band_eV": 0.43, "kind": "electron localised at the defect"}], "formation_energy_with_fermi_level_at_valence_band_top_eV": {"+1": -2.27, "0": 1.49, "-1": 6.54}, "formation_energy_with_fermi_level_in_mid_gap_eV": -0.17, "growth_for_these_energies": {"favours_the_defect": "most", "chemical_potentials_from_elements_at_0_K_eV": {"H": -0.71}, "in_equilibrium_with": ["H₂ gas at 1000 K and 1 bar"]}, "unpaired_electrons": {"+1": 0, "0": 1}, "capture_of_a_carrier": {"charge_before": 0, "captures": "hole", "zero_phonon_line_eV": 3.76, "relaxation_energy_eV": 0.67, "mean_phonon_energy_meV": 82, "huang_rhys_factor": 8.2, "classical_barrier_to_nonradiative_capture_eV": 3.54, "emission_peak_if_radiative_eV": 3.09, "emission_width_at_300_K_eV": 0.58}}, "structure": {"cell": {"a": 4.545, "b": 5.513, "c": 4.894}, "sites": [["Ti", "4c", 0, 0.1757, 0.25], ["O", "8d", 0.2289, 0.1182, 0.5808]], "relaxed_in": "r²SCAN", "starting_structure": "a measured one from the Crystallography Open Database"}, "ground_state": {"method": "r²SCAN", "program": "our DFT code", "energy_above_hull_meV_per_atom": 8, "magnetic_order": "none"}, "notes_on_the_results": {"notes": ["Aligned by the mean electrostatic potential, HSE06's valence-band top lies 0.61 eV below r²SCAN's, and its conduction-band bottom 0.56 eV above r²SCAN's, whose gap is 3.02 eV with the supercell's settings. Unless it is said below, a deep level stays put while those edges move, so its depth changes by that edge's shift.", "At the level (+1/0) the electron is localised on a pair of Ti that were 2.98 Å apart. Its energy is taken from the orbital that it fills, in the distorted cell with that orbital empty, since r²SCAN would spread it out, and moves with the conduction-band bottom from r²SCAN to HSE06. It isn't known whether the defect can turn negative, since no starting structure put a second electron into the first one's distortion.", "At a charge of +1, it has 1 O at 1.02 Å. At a charge of 0 the defect has the localised electron. It is shared by two Ti, which close from 2.98 to 2.83 Å and hold 45% and 29% of its orbital.", "At a charge of 0 the defect can capture a hole from the valence-band top, which frees 3.76 eV. The atoms then move, by 1.4 amu^½ Å in mass-weighted distance, and give 0.67 eV to phonons, so the emission peaks at 3.09 eV. Of that relaxation, 0.24 eV is the correction for the cell's size, mostly for the ions' polarisation beyond it. The motion and its forces are only those within the cell. By the forces that set off that motion, the phonons' mean energy is 82 meV, and so the Huang–Rhys factor is 8.2. That makes the band 0.55 eV wide at half its height in the cold, and 0.58 eV at 300 K. The two states' parabolas cross 3.5 eV up, which is the classical barrier to capture without light. Any error in HSE06's gap passes into these energies. Stiff modes rule the phonons' mean energy, so the Huang–Rhys factor is a lower bound. The hole is taken from its band's edge, though by this method it first traps itself in this crystal, by 0.31 eV, which would lower the zero-phonon line by as much. In our tests in GaN, this method's emission peaks were 0.15 to 0.9 eV too low.", "By this method an electron also traps itself in the perfect crystal, by 0.24 eV, so no more than the rest of its depth binds it to the defect.", "H₂ is taken as no richer than at 1000 K and 1 bar, and all else is at 0 K. Steam and hydrogen's other gaseous compounds are counted only as solids at 0 K, so in a crystal that hydrogen reduces easily the true formation energy is higher. With the Fermi level less than 2.27 eV above the valence-band top its energy is below zero, so it would form until it had pushed the Fermi level back.", "The remaining notes are on the crystal's structure and ground state.", "The crystal lies 8 meV per atom above another structure of this formula, a measured one (COD 7206075) in space group I4_1/amd."]}, "run_times": {"this_property": ["Our DFT code, r²SCAN single point (12 atoms, 72 k-points): 7 s on 4 vCPUs (AMD EPYC).", "Our DFT code, HSE06 single point with band energies (12 atoms, 54 k-points, bands at 4 k-points): 35 s on 16 vCPUs (AMD EPYC).", "Our DFT code, r²SCAN single point with band energies (12 atoms, 192 k-points, bands at 4 k-points): 8 s on 4 vCPUs (AMD EPYC).", "Our DFT code, r²SCAN DFPT Γ-point phonons, permittivity and Born charges with their ground state (12 atoms, 72 k-points, further k-points of its own for the field's response): 19 s on 16 vCPUs (AMD EPYC).", "pydefect, finite-size charge corrections, 19 runs: 2 to 3 s each on 4 vCPUs (AMD EPYC), summing to 47 s.", "Its runs, timed or not, include those on the perfect crystal, and any on an element, but not those behind its hull of competing phases."]}}